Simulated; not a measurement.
{"formula": "TaMn2", "space_group": "P6_3/mmc", "property": "relaxed structure and ground state", "method": {"name": "vdW-DF-cx", "program": "VASP 6.6.1", "in_general": "The crystal is relaxed with density functional theory in VASP, a plane-wave PAW code, using vdW-DF-cx, a nonlocal van der Waals functional, with spin. DFT starts from a learned potential's guess (PET-MAD or PET-OMat) where that lies near the starting structure, and from the starting structure too where the guess goes far. A few collinear magnetic orders are tried wherever a moment survives, and the relaxation keeps the starting symmetry unless such an order lowers it. All this is at 0 K, for perfectly ordered crystals, without zero-point energy, spin–orbit coupling or a Hubbard U. VASP gives the energies, forces and stresses, and our own optimiser moves the atoms and the cell, with the stress corrected for the finite cutoff.", "caveats": ["This functional's exchange is a GGA's, which makes a magnetic insulator's gap far too narrow, or closes it. In our test rev-vdW-DF2 gave NiCl₂ 1.0 eV, where HSE06 gave 4.2."]}, "notes": ["This functional's exchange is a GGA's, which makes a magnetic insulator's gap far too narrow, or closes it. In our test rev-vdW-DF2 gave NiCl₂ 1.0 eV, where HSE06 gave 4.2."], "structure": {"cell": {"a": 4.754, "c": 7.827}, "sites": [["Ta", "4f", "1/3", "2/3", 0.0635], ["Mn", "2a", 0, 0, 0], ["Mn", "6h", 0.8282, 0.6564, 0.25]], "relaxed_in": "vdW-DF-cx", "starting_structure": "a calculated one from the Materials Project", "before_relaxation": {"space_group": "P6_3/mmc", "cell": {"a": 4.952, "c": 7.869}, "sites": [["Ta", "4f", "1/3", "2/3", 0.0603], ["Mn", "2a", 0, 0, 0], ["Mn", "6h", 0.8301, 0.6602, 0.25]]}}, "values": {"volume_Å3_per_atom": 12.77, "density_g_per_cm3": 12.61, "formation_energy_eV_per_atom": -0.272, "band_gap_eV": 0.0, "magnetic_order": "antiferromagnetic", "net_spin_moment_μB_per_formula_unit": 0.0, "largest_atomic_spin_moment_μB": 0.75}, "notes_on_the_results": {"notes": ["Relaxed TaMn₂: space group P6_3/mmc, 12 atoms in the primitive cell, 12.77 Å³ per atom, 12.61 g/cm³", "Neighbours: Ta has 12 Mn at 2.79 Å and 4 Ta at 2.92 Å. Mn1 has 6 Mn at 2.41 Å and 6 Ta at 2.79 Å [icosahedron]. Mn2 has 6 Mn (2 at 2.30, 2 at 2.41 and 2 at 2.45 Å) and 6 Ta at 2.79 Å [icosahedron].", "Formation energy: −0.272 eV per atom, from bcc Ta (space group Im-3m) and antiferromagnetic fcc Mn (space group Fm-3m, not its usual form).", "Magnetism: undecided, since the lowest states are too close to rank with confidence. The results here are for one of them, which is antiferromagnetic, with no net moment. Spins are opposed in 2/3 of the Mn2–Mn2 pairs at 2.30 Å and in none of the Mn1–Mn2 pairs at 2.41 Å. The moments within atomic spheres, whose radii are about 0.4 of each atom's shortest bond and so grow with it, are Mn1 ±0.75; Mn2 ±0.56 and ±0.42 μB. DFT often gives a metal weak moments that the real one lacks, so these may not be real.", "This is the lowest state found from 35 collinear starts. On the structure relaxed from parallel spins, rougher runs with fewer k-points give the states these energies in meV per Mn, by the share of Mn2–Mn2 pairs that are opposed: this order (2/3 at 2.30 Å), −2.9; parallel (0.2 μB on only 1/4 of the Mn), 0; parallel (0.1 μB on Mn), 0.0; no moments, +0.1. With each relaxed and with the full k-points, this state lies 4.2 meV per Mn below parallel spins.", "This order strains the crystal by up to 0.2% and shifts atoms by up to 0.01 Å, which is averaged out in the structure above.", "Band gap (vdW-DF-cx): none, so it is a metal. The density of states at the Fermi level, averaged over about 0.1 eV, is 1.25 per eV per atom."]}, "run_times": {"this_calculation": ["VASP, vdW-DF-cx single point, 35 runs (12 atoms): from 2.2 min (196 k-points, light settings) to 79 min (196 k-points, spin-polarised, light settings) on 16 vCPUs, summing to 5.6 h.", "VASP, vdW-DF-cx single point, 9 runs (24 atoms, spin-polarised): from 12 min (96 k-points, light settings) to 44 min (160 k-points) on 32 vCPUs, summing to 3.6 h.", "The learned potential PET-OMat, finite-difference Hessian to precondition DFT's relaxation, 11 runs: from 9 s (12 atoms) to 16 s (24 atoms) on 4 vCPUs, summing to 2.3 min.", "VASP, vdW-DF-cx relaxation, 7 runs (12 atoms): from 7.1 min (196 k-points, 3 steps) to 31 min (144 k-points, spin-polarised, 8 steps) on 16 vCPUs, summing to 2.3 h.", "VASP, vdW-DF-cx relaxation, 4 runs (24 atoms, spin-polarised): from 49 min (72 k-points, 4 steps) to 3.0 h (60 k-points, 9 steps) on 32 vCPUs, summing to 6.4 h.", "VASP, vdW-DF-cx single point with band energies (24 atoms, 160 k-points, bands at 102 k-points, spin-polarised): 45 min on 32 vCPUs (AMD EPYC).", "Together these used 471 vCPU-hours."]}}